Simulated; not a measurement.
{"material": "Al₃Sc(111) on Al-ended Ta₂AlC(0001) (211 MAX structure)", "family": "metal films on conducting carbides and nitrides", "design": {"metal": "Al3Sc(111)", "substrate": "Ta2AlC(0001):Al"}, "interface": "Al₃Sc(111) on Al-ended Ta₂AlC(0001) (211 MAX structure)", "metal_structure": "L1₂", "model": "A clean film on a clean face, at 0 K. It is strained to a common cell with at least six of its atoms to a layer, and never to a smaller one or a multiple of that, even where the two lattices match, so it usually meets the face at many different sites. The work of adhesion is the work to part them, or twice the metal's surface energy if that is less. The contact angle follows from it by the Young–Dupré equation.", "method": "r²SCAN+rVV10 with PAW at 450 eV, in the DFT code. The learned potential PET-MAD searched for the face's reconstruction and the film's placing, and DFT relaxed the lowest that it found, with the ceramic's lower half held and the film's outer layers rigid. There is no dipole correction. Each material's crystal and surface energy, and an insulator's band edges, were calculated once beforehand, and aren't among this design's timed runs.", "check_against_measurements": {"summary": "The work of adhesion was compared with published wetting, mostly read at second hand (Samsonov 1980, Xiao 1996, Nicholas 1998, Frage 2002, and others). Nearly all is of liquid drops, whose works were divided by 0.78, the median ratio of the liquids' measured tensions to the calculated surface energies. Only six pairs on these crystals were scored, too few for a verdict. Changes between Ag, Cu, Co and Ni on TiN were 0.89 J/m² off, against 1.68 for predicting none. The one change of substrate was 2.7 J/m² off, against a single doubtful angle for Co on ZrN, so the least change is supported only for a change of metal. On TiN and TiC, Ag, Cu, Co and Sn came out 0.5 to 1.2 J/m² too high. Pairs that reacted in the laboratory or were disputed were left out, though some are allowed here, such as Co on TiC. The angle was not scored, and the height is unchecked. Those six are all on the rock salt structure. Two that were found later, Cu on Mo₂C and Ag on Ti₂SnC, were missed by 0.1 and 0.2 J/m². The second was calculated to wet fully, so its value is just twice silver's surface energy. The other structures are unchecked, as are films of Sb, Bi and compounds.", "properties": {"work of adhesion": {"bar": "missed, with an error in a change of 1.30 J/m² where at most 0.45 was allowed, on 4 independent changes where 8 were needed", "least_change_taken_as_resolved": "1.5 J/m²"}}}, "known_limit": "The work to part is the strained film's, while the metal's surface energy is the unstrained one. The contact angle, the cap on the work of adhesion and any interface energy therefore mix the two, and may be biased where the strain changes the film's area by over 5%, as it does in this cell. The size of that bias wasn't calculated.", "warnings": ["This face's ending names its highest atoms, or an ionic crystal's highest cation, which needn't make up its whole outer plane.", "The film is perfectly ordered, and none of its elements is let gather at a face. Its contact angle is only formal."], "work_of_adhesion_J_per_m2": 2.64, "work_to_part_J_per_m2": 2.64, "work_to_part_before_sides_relax_J_per_m2": 2.79, "work_to_part_by_PET_MAD_J_per_m2": 2.16, "given_back_as_sides_relax_J_per_m2": {"film": 0.09, "ceramic": 0.06}, "contact_angle_degrees": 40, "metal_surface_energy_J_per_m2": 1.5, "ceramic_surface_energy_mean_of_both_faces_J_per_m2": 2.78, "first_layer_above_highest_ceramic_atom_angstrom": 2.42, "first_layer_to_nearest_ceramic_atom": {"Al–Al": {"least_angstrom": 2.63, "mean_angstrom": 2.73, "film_atoms": 12, "film_atoms_near_the_least": 12, "near_means_within_angstrom": 0.35}, "Al–Ta": {"least_angstrom": 4.55, "mean_angstrom": 4.76, "film_atoms": 12, "film_atoms_near_the_least": 9, "near_means_within_angstrom": 0.35}, "Al–C": {"least_angstrom": 5.92, "mean_angstrom": 5.99, "film_atoms": 12, "film_atoms_near_the_least": 12, "near_means_within_angstrom": 0.35}, "Sc–Al": {"least_angstrom": 2.82, "mean_angstrom": 2.87, "film_atoms": 4, "film_atoms_near_the_least": 4, "near_means_within_angstrom": 0.35}, "Sc–Ta": {"least_angstrom": 4.79, "mean_angstrom": 4.86, "film_atoms": 4, "film_atoms_near_the_least": 4, "near_means_within_angstrom": 0.35}, "Sc–C": {"least_angstrom": 6.0, "mean_angstrom": 6.13, "film_atoms": 4, "film_atoms_near_the_least": 4, "near_means_within_angstrom": 0.35}}, "in_the_top_angstrom_of_a_cell_of_the_bare_face": "1 Al", "area_angstrom2": 106.0, "film_principal_strains": [-0.0411, -0.0411], "angle_as_laid_between_film_shortest_in_plane_bond_and_face_shortest_repeat_degrees": 13.9, "k_mesh": [3, 3, 1], "crystals": ["Ta₂AlC is indexed in P63/mmc, with a = 3.069 Å, c = 13.909 Å, as DFT relaxed it. It started from the Materials Project's entry mp-1025441, which PET-MAD relaxed first.", "Al₃Sc is indexed in Pm-3m, with a = 4.079 Å, as DFT relaxed it. It started from the Materials Project's entry mp-2121, which PET-MAD relaxed first."], "structure_relaxed_by_PET_MAD": {"cell_angstrom": [[-10.74, 2.658, 0.0], [-7.672, -7.973, 0.0], [0.0, 0.0, 32.313]], "elements": ["Al", "Al", "Al", "Al", "Al", "Al", "Al", "Al", "Al", "Al", "Al", "Al", "Al", "Ta", "Ta", "Ta", "Ta", "Ta", "Ta", "Ta", "Ta", "Ta", "Ta", "Ta", "Ta", "Ta", "C", "C", "C", "C", "C", "C", "C", "C", "C", "C", "C", "C", "C", "Ta", "Ta", "Ta", "Ta", "Ta", "Ta", "Ta", "Ta", "Ta", "Ta", "Ta", "Ta", "Ta", "Al", "Al", "Al", "Al", "Al", "Al", "Al", "Al", "Al", "Al", "Al", "Al", "Al", "Ta", "Ta", "Ta", "Ta", "Ta", "Ta", "Ta", "Ta", "Ta", "Ta", "Ta", "Ta", "Ta", "C", "C", "C", "C", "C", "C", "C", "C", "C", "C", "C", "C", "C", "Ta", "Ta", "Ta", "Ta", "Ta", "Ta", "Ta", "Ta", "Ta", "Ta", "Ta", "Ta", "Ta", "Al", "Al", "Al", "Al", "Al", "Al", "Al", "Al", "Al", "Al", "Al", "Al", "Sc", "Sc", "Sc", "Sc", "Al", "Al", "Al", "Al", "Al", "Al", "Al", "Al", "Al", "Al", "Al", "Al", "Sc", "Sc", "Sc", "Sc", "Al", "Al", "Al", "Al", "Al", "Al", "Al", "Al", "Al", "Al", "Al", "Al", "Sc", "Sc", "Sc", "Sc", "Al", "Al", "Al", "Al", "Al", "Al", "Al", "Al", "Al", "Al", "Al", "Al", "Sc", "Sc", "Sc", "Sc"], "positions_angstrom": [[-7.608, 1.159, 17.212], [-13.791, -4.2, 17.176], [-12.045, -1.794, 17.188], [-4.698, 1.08, 17.189], [-10.745, -4.436, 17.167], [-9.012, -1.902, 17.174], [-9.421, -7.194, 17.177], [-7.801, -4.616, 17.19], [-6.047, -1.746, 17.227], [-17.162, -4.523, 17.213], [-4.671, -4.366, 17.228], [-3.094, -1.865, 17.227], [-10.528, 0.686, 17.211], [-13.803, -6.141, 14.968], [-12.254, -3.529, 14.967], [-10.686, -0.918, 14.967], [-10.76, -6.194, 14.968], [-9.199, -3.566, 14.968], [-7.63, -0.864, 15.022], [-7.723, -6.229, 14.968], [-6.155, -3.55, 15.0], [-4.596, -0.866, 14.999], [-15.38, -3.519, 15.024], [-13.791, -0.901, 15.0], [-1.533, -0.93, 15.022], [-9.204, 1.772, 14.993], [-15.353, -5.296, 13.727], [-13.819, -2.657, 13.736], [-12.259, -0.018, 13.737], [-12.274, -5.3, 13.691], [-10.722, -2.664, 13.692], [-9.18, 0.002, 13.726], [-9.215, -5.325, 13.692], [-7.662, -2.647, 13.736], [-6.125, 0.019, 13.737], [-6.155, -5.317, 13.738], [-4.6, -2.658, 13.755], [-3.06, -0.012, 13.733], [-0.007, -0.021, 13.726], [-7.664, 0.895, 12.466], [-13.824, -4.409, 12.457], [-12.276, -1.769, 12.457], [-4.603, 0.884, 12.456], [-10.739, -4.428, 12.435], [-9.181, -1.766, 12.457], [-9.213, -7.108, 12.456], [-7.667, -4.427, 12.457], [-6.128, -1.768, 12.474], [-16.886, -4.426, 12.466], [-4.609, -4.422, 12.474], [-3.069, -1.78, 12.474], [-10.736, 0.877, 12.466], [-13.809, -6.201, 10.207], [-12.275, -3.543, 10.207], [-10.74, -0.886, 10.207], [-10.74, -6.201, 10.207], [-9.206, -3.543, 10.207], [-7.672, -0.886, 10.207], [-7.672, -6.201, 10.207], [-6.137, -3.543, 10.207], [-4.603, -0.886, 10.207], [-15.343, -3.543, 10.207], [-13.809, -0.886, 10.207], [-1.534, -0.886, 10.207], [-9.206, 1.772, 10.207], [-7.67, 0.886, 7.965], [-13.807, -4.429, 7.965], [-12.273, -1.771, 7.965], [-4.601, 0.886, 7.965], [-10.739, -4.429, 7.965], [-9.204, -1.771, 7.965], [-9.204, -7.086, 7.965], [-7.67, -4.429, 7.965], [-6.136, -1.771, 7.965], [-16.876, -4.429, 7.965], [-4.601, -4.429, 7.965], [-3.067, -1.771, 7.965], [-10.738, 0.886, 7.965], [-15.341, -5.314, 6.7], [-13.807, -2.657, 6.7], [-12.273, 0.001, 6.7], [-12.273, -5.314, 6.7], [-10.738, -2.657, 6.7], [-9.204, 0.001, 6.7], [-9.204, -5.314, 6.7], [-7.67, -2.657, 6.7], [-6.135, 0.001, 6.7], [-6.135, -5.314, 6.7], [-4.601, -2.657, 6.7], [-3.067, 0.001, 6.7], [-18.41, -5.314, 6.7], [-13.806, -6.2, 5.5], [-12.272, -3.542, 5.5], [-10.738, -0.885, 5.5], [-10.738, -6.2, 5.5], [-9.204, -3.542, 5.5], [-7.669, -0.885, 5.5], [-7.669, -6.2, 5.5], [-6.135, -3.542, 5.5], [-4.6, -0.885, 5.5], [-15.341, -3.542, 5.5], [-13.806, -0.885, 5.5], [-1.532, -0.885, 5.5], [-9.203, 1.773, 5.5], [-16.445, -4.666, 19.724], [-20.386, -8.59, 19.564], [-21.813, -3.332, 19.492], [-25.779, -7.285, 19.57], [-17.198, -1.984, 19.567], [-21.042, -5.938, 19.573], [-22.673, -0.717, 19.487], [-26.51, -4.702, 19.724], [-14.576, -2.738, 19.575], [-18.441, -6.595, 19.725], [-19.982, -1.282, 19.493], [-23.812, -5.388, 19.566], [-19.094, -3.914, 19.71], [-23.024, -7.976, 19.74], [-24.539, -2.781, 19.71], [-28.507, -6.604, 19.708], [-19.574, -5.522, 22.073], [-15.727, -1.563, 22.075], [-24.94, -4.239, 22.063], [-21.117, -0.232, 22.046], [-20.337, -2.871, 22.045], [-24.184, -6.872, 22.073], [-14.949, -4.219, 22.071], [-18.826, -8.186, 22.062], [-17.63, -3.536, 22.064], [-21.486, -7.527, 22.077], [-23.012, -2.229, 22.048], [-26.875, -6.219, 22.073], [-22.256, -4.878, 22.013], [-18.42, -0.89, 22.013], [-16.886, -6.205, 22.107], [-13.051, -2.219, 22.013], [-18.803, -2.441, 24.458], [-22.639, -6.427, 24.458], [-24.174, -1.112, 24.458], [-28.009, -5.099, 24.458], [-18.036, -5.099, 24.458], [-21.872, -9.085, 24.458], [-23.406, -3.77, 24.458], [-27.242, -7.756, 24.458], [-20.721, -4.434, 24.458], [-24.557, -8.42, 24.458], [-26.092, -3.105, 24.458], [-29.927, -7.092, 24.458], [-16.118, -3.105, 24.458], [-19.954, -7.092, 24.458], [-21.488, -1.777, 24.458], [-25.324, -5.763, 24.458], [-16.502, -4.656, 26.813], [-20.338, -8.642, 26.813], [-21.872, -3.327, 26.813], [-25.708, -7.313, 26.813], [-17.269, -1.998, 26.813], [-21.105, -5.984, 26.813], [-22.639, -0.669, 26.813], [-26.475, -4.656, 26.813], [-14.584, -2.662, 26.813], [-18.42, -6.649, 26.813], [-19.954, -1.334, 26.813], [-23.79, -5.32, 26.813], [-19.187, -3.991, 26.813], [-23.023, -7.978, 26.813], [-24.557, -2.662, 26.813], [-28.393, -6.649, 26.813]]}, "structure_relaxed_by_DFT": {"cell_angstrom": [[-10.74, 2.658, 0.0], [-7.672, -7.973, 0.0], [0.0, 0.0, 32.313]], "elements": ["Al", "Al", "Al", "Al", "Al", "Al", "Al", "Al", "Al", "Al", "Al", "Al", "Al", "Ta", "Ta", "Ta", "Ta", "Ta", "Ta", "Ta", "Ta", "Ta", "Ta", "Ta", "Ta", "Ta", "C", "C", "C", "C", "C", "C", "C", "C", "C", "C", "C", "C", "C", "Ta", "Ta", "Ta", "Ta", "Ta", "Ta", "Ta", "Ta", "Ta", "Ta", "Ta", "Ta", "Ta", "Al", "Al", "Al", "Al", "Al", "Al", "Al", "Al", "Al", "Al", "Al", "Al", "Al", "Ta", "Ta", "Ta", "Ta", "Ta", "Ta", "Ta", "Ta", "Ta", "Ta", "Ta", "Ta", "Ta", "C", "C", "C", "C", "C", "C", "C", "C", "C", "C", "C", "C", "C", "Ta", "Ta", "Ta", "Ta", "Ta", "Ta", "Ta", "Ta", "Ta", "Ta", "Ta", "Ta", "Ta", "Al", "Al", "Al", "Al", "Al", "Al", "Al", "Al", "Al", "Al", "Al", "Al", "Sc", "Sc", "Sc", "Sc", "Al", "Al", "Al", "Al", "Al", "Al", "Al", "Al", "Al", "Al", "Al", "Al", "Sc", "Sc", "Sc", "Sc", "Al", "Al", "Al", "Al", "Al", "Al", "Al", "Al", "Al", "Al", "Al", "Al", "Sc", "Sc", "Sc", "Sc", "Al", "Al", "Al", "Al", "Al", "Al", "Al", "Al", "Al", "Al", "Al", "Al", "Sc", "Sc", "Sc", "Sc"], "positions_angstrom": [[-7.63, 1.103, 17.161], [-13.839, -4.158, 17.14], [-12.064, -1.791, 17.142], [-4.692, 1.072, 17.142], [-10.741, -4.433, 17.107], [-8.958, -1.882, 17.14], [-9.428, -7.25, 17.14], [-7.796, -4.602, 17.143], [-6.049, -1.734, 17.17], [-17.088, -4.501, 17.162], [-4.681, -4.373, 17.171], [-3.084, -1.869, 17.17], [-10.574, 0.74, 17.162], [-13.813, -6.145, 14.915], [-12.266, -3.523, 14.913], [-10.691, -0.912, 14.914], [-10.764, -6.204, 14.913], [-9.193, -3.563, 14.913], [-7.634, -0.865, 14.952], [-7.72, -6.232, 14.914], [-6.155, -3.554, 14.928], [-4.604, -0.868, 14.928], [-15.382, -3.522, 14.952], [-13.793, -0.896, 14.928], [-1.536, -0.931, 14.952], [-9.207, 1.771, 14.932], [-15.357, -5.296, 13.671], [-13.823, -2.661, 13.678], [-12.258, -0.022, 13.68], [-12.279, -5.3, 13.652], [-10.727, -2.663, 13.651], [-9.183, -0.0, 13.671], [-9.219, -5.326, 13.652], [-7.668, -2.645, 13.678], [-6.129, 0.025, 13.68], [-6.166, -5.32, 13.68], [-4.604, -2.658, 13.694], [-3.061, -0.011, 13.679], [-0.012, -0.021, 13.672], [-7.668, 0.893, 12.416], [-13.82, -4.42, 12.411], [-12.276, -1.775, 12.413], [-4.601, 0.886, 12.414], [-10.741, -4.43, 12.404], [-9.193, -1.768, 12.411], [-9.21, -7.102, 12.411], [-7.674, -4.428, 12.414], [-6.132, -1.764, 12.422], [-16.887, -4.43, 12.416], [-4.614, -4.429, 12.422], [-3.065, -1.782, 12.422], [-10.737, 0.878, 12.416], [-13.809, -6.201, 10.207], [-12.275, -3.543, 10.207], [-10.74, -0.886, 10.207], [-10.74, -6.201, 10.207], [-9.206, -3.543, 10.207], [-7.672, -0.886, 10.207], [-7.672, -6.201, 10.207], [-6.137, -3.543, 10.207], [-4.603, -0.886, 10.207], [-15.343, -3.543, 10.207], [-13.809, -0.886, 10.207], [-1.534, -0.886, 10.207], [-9.206, 1.772, 10.207], [-7.67, 0.886, 7.965], [-13.807, -4.429, 7.965], [-12.273, -1.771, 7.965], [-4.601, 0.886, 7.965], [-10.739, -4.429, 7.965], [-9.204, -1.771, 7.965], [-9.204, -7.086, 7.965], [-7.67, -4.429, 7.965], [-6.136, -1.771, 7.965], [-16.876, -4.429, 7.965], [-4.601, -4.429, 7.965], [-3.067, -1.771, 7.965], [-10.738, 0.886, 7.965], [-15.341, -5.314, 6.7], [-13.807, -2.657, 6.7], [-12.273, 0.001, 6.7], [-12.273, -5.314, 6.7], [-10.738, -2.657, 6.7], [-9.204, 0.001, 6.7], [-9.204, -5.314, 6.7], [-7.67, -2.657, 6.7], [-6.135, 0.001, 6.7], [-6.135, -5.314, 6.7], [-4.601, -2.657, 6.7], [-3.067, 0.001, 6.7], [-18.41, -5.314, 6.7], [-13.806, -6.2, 5.5], [-12.272, -3.542, 5.5], [-10.738, -0.885, 5.5], [-10.738, -6.2, 5.5], [-9.204, -3.542, 5.5], [-7.669, -0.885, 5.5], [-7.669, -6.2, 5.5], [-6.135, -3.542, 5.5], [-4.6, -0.885, 5.5], [-15.341, -3.542, 5.5], [-13.806, -0.885, 5.5], [-1.532, -0.885, 5.5], [-9.203, 1.773, 5.5], [-16.439, -4.671, 19.7], [-20.382, -8.595, 19.552], [-21.814, -3.336, 19.456], [-25.766, -7.291, 19.558], [-17.204, -1.98, 19.554], [-21.054, -5.942, 19.558], [-22.674, -0.712, 19.454], [-26.516, -4.7, 19.699], [-14.571, -2.724, 19.559], [-18.435, -6.588, 19.7], [-19.972, -1.28, 19.456], [-23.804, -5.382, 19.554], [-19.088, -3.914, 19.649], [-23.021, -7.977, 19.69], [-24.537, -2.784, 19.648], [-28.505, -6.602, 19.648], [-19.573, -5.515, 22.036], [-15.725, -1.558, 22.039], [-24.938, -4.238, 22.024], [-21.116, -0.233, 22.002], [-20.338, -2.87, 22.002], [-24.18, -6.876, 22.039], [-14.942, -4.222, 22.035], [-18.825, -8.186, 22.024], [-17.629, -3.534, 22.024], [-21.488, -7.525, 22.039], [-23.009, -2.226, 22.002], [-26.878, -6.221, 22.035], [-22.257, -4.876, 21.978], [-18.419, -0.893, 21.977], [-16.884, -6.205, 22.054], [-13.046, -2.217, 21.977], [-18.803, -2.44, 24.421], [-22.638, -6.427, 24.421], [-24.173, -1.112, 24.421], [-28.009, -5.098, 24.421], [-18.035, -5.098, 24.421], [-21.871, -9.084, 24.421], [-23.406, -3.769, 24.421], [-27.241, -7.756, 24.421], [-20.72, -4.434, 24.421], [-24.556, -8.42, 24.421], [-26.091, -3.105, 24.421], [-29.926, -7.091, 24.421], [-16.118, -3.105, 24.421], [-19.953, -7.091, 24.421], [-21.488, -1.776, 24.421], [-25.324, -5.762, 24.421], [-16.501, -4.655, 26.776], [-20.337, -8.642, 26.776], [-21.871, -3.326, 26.776], [-25.707, -7.313, 26.776], [-17.268, -1.998, 26.776], [-21.104, -5.984, 26.776], [-22.638, -0.669, 26.776], [-26.474, -4.655, 26.776], [-14.583, -2.662, 26.776], [-18.419, -6.648, 26.776], [-19.953, -1.333, 26.776], [-23.789, -5.32, 26.776], [-19.186, -3.991, 26.776], [-23.022, -7.977, 26.776], [-24.556, -2.662, 26.776], [-28.392, -6.648, 26.776]]}, "run_times": ["search of a film's placings with PET-MAD (168 atoms): 100 s on 16 vCPUs (AMD EPYC).", "r²SCAN+rVV10 relaxation of a slab, 5 runs (64 to 168 atoms): 46 to 431 s each on 16 vCPUs (AMD EPYC)."]}